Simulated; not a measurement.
{"formula": "La2W3O12", "space_group": "C2/c", "property": "large polarons", "method": {"name": "r²SCAN, by Fröhlich's model and Feynman's solution of it, from the band masses, the Born charges and the vibrations at Γ", "program": "dft", "known_error": "In our tests on six simple semiconductors and halides, the electrons' coupling lay within 20% of the value that follows from measurements in five (listed by Devreese, arXiv:cond-mat/0004497) and was half of it in CuCl (whose measured phonon we took from memory), and holes, edges of d or f bands and compounds of Pb, Bi or Po weren't tested."}, "notes": ["Spin–orbit coupling is left out. Where the edge is made of the p, d or f levels of W, it can change a mass severalfold, and the other values change with the mass.", "Masses are in electron masses, at the polar phonons' energy from each band edge, and α is the Fröhlich coupling. The model leaves out short-range forces, which can trap a carrier whatever its α.", "Here k is in the reciprocal vectors of the cell that is given.", "The remaining notes are on the crystal's structure and ground state.", "In a wide-gap oxide of Ti, V, Nb, Ta, Mo or W, the gap in r²SCAN is typically 0 to 15% below the measured edge of absorption, by our tests."], "caution": "Some of these results are doubtful; see the notes after them.", "values": {"electron_frohlich_coupling": 4.29, "electron_polaron_binding_meV": 250, "electron_polaron_mass_m_e": 6.1, "hole_frohlich_coupling": null, "hole_polaron_binding_meV": null, "hole_polaron_mass_m_e": null, "mean_longitudinal_polar_phonon_meV": 55}, "structure": {"cell": {"a": 7.902, "b": 11.844, "c": 11.719, "beta": 109.43}, "sites": [["La", "8f", 0.1815, 0.1264, 0.0959], ["W", "4e", 0, 0.882, 0.25], ["W", "8f", 0.1544, 0.3537, 0.5466], ["O", "8f", 0.0122, 0.0404, 0.8853], ["O", "8f", 0.0683, 0.3, 0.9616], ["O", "8f", 0.1178, 0.2127, 0.4265], ["O", "8f", 0.1374, 0.4613, 0.4415], ["O", "8f", 0.191, 0.2042, 0.7804], ["O", "8f", 0.2191, 0.4223, 0.6901]], "relaxed_in": "r²SCAN", "starting_structure": "a calculated one from the Materials Project"}, "ground_state": {"method": "r²SCAN", "program": "dft", "energy_above_hull_meV_per_atom": 0, "magnetic_order": "none"}, "notes_on_the_results": {"notes": ["ε∞ is 3.73 and ε₀ is 11.0, and 1/ε∞ − 1/ε₀, as a mean over directions, is 0.176. The longitudinal polar modes that screen most lie between 22 and 114 meV. One mean stands for them only roughly.", "Electrons, at Γ: the conductivity mass is 2.1, and α uses ⟨√m⟩² = 2.1. Summed over the polar modes, α is 4.29, and with a mean phonon of 55 meV the length √(ħ/2mω) is 5.7 Å. The polaron is bound by 250 meV, and its mass is 6.1. So heavy a carrier, with so short a length, may really be a small polaron, which this model doesn't describe.", "Holes, at the zone-boundary point k = (0, 1, 0): the conductivity mass is 3.8, and α uses ⟨√m⟩² = 4.3. Summed over the polar modes, α is 6.11, and with a mean phonon of 55 meV the length √(ħ/2mω) is 4.0 Å. The polaron is bound by 377 meV, and its mass is 56. With the band's anisotropy, the coupling is taken to add to the polaron's mass as α = 7.05 would in a round band. By direction and band, the masses run from about 2.4 to 11 or more, so one mass stands for them only roughly. The polaron's binding and mass are unsure, since so strongly coupled a carrier may well trap itself and hop, which a large polaron's model doesn't describe. None of these numbers for the holes counts as a value, since in r²SCAN another valley, or a flat stretch of the band, lies within 0.05 eV of their edge, and the model leaves that out."]}, "run_times": {"this_property": ["r²SCAN DFPT Γ-point phonons, permittivity and Born charges with their ground state (34 atoms, 18 k-points): 16 min on 16 vCPUs (AMD EPYC).", "r²SCAN single point with band energies, 3 runs (34 atoms, 18 k-points): from 8 s (bands at 12 k-points) to 59 s (bands at 105 k-points) on 16 vCPUs, summing to 94 s.", "Together these used 4.8 vCPU-hours."]}}